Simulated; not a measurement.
{"formula": "PbEr2S4", "space_group": "Pnma", "property": "relaxed structure and formation energy", "method": {"name": "r²SCAN", "program": "Our DFT code, and our DFT code for spin–orbit coupling", "known_error": "On compounds of trivalent lanthanides with 4f in the core in our tests, it missed measured volumes by 1.5% and five formation enthalpies by 0.1 eV per atom on average. Its competing phases and elements may have used any of our builds. Put on one zero, their energies agreed within 0.13 meV per atom in nine of ten, but about one magnetic run in fifty ended in another state."}, "notes": ["A learned potential took the relaxation's first steps, and DFT finished it. No distortion of lower symmetry was looked for, except any that an order of spins or orbitals brings, so the crystal may be unstable against one.", "The values with spin–orbit coupling rest on a further run, with no atom moved. All the others leave it out. In our tests on four compounds of Pb, formation energies lay 0.12 eV per atom below measured enthalpies on average without the coupling, and 0.03 below with it.", "The hull is built from a list of measured and predicted phases of these elements, in the same method. Most of those were relaxed by a learned potential and then loosely by DFT, which in a few left the potential's cell as it was.", "A label such as Er1 counts that element's sites, in the structure's order.", "Er is calculated as trivalent, with its 4f electrons held in the core, so their moment and levels are left out. Its PAW file is pslibrary's, regenerated with an added f projector that was set by agreement with VASP.", "The gap in r²SCAN is usually too narrow, but the 4f levels that are left out, above all Pr's and Tb's, can really lie inside a wide gap, and make the real one narrower still.", "With spin–orbit coupling a gap in r²SCAN is usually too narrow, so it needn't be nearer the real one than the gap without."], "values": {"formation_energy_eV_per_atom": -1.908, "energy_above_hull_meV_per_atom": 0, "band_gap_eV": 2.68, "gap_is_direct": false, "least_direct_gap_eV": 2.73, "density_g_per_cm3": 6.59, "volume_Å3_per_atom": 24.1, "magnetic_order_without_4f_moments": "none", "formation_energy_with_spin_orbit_eV_per_atom": -1.868, "band_gap_with_spin_orbit_eV": 2.24, "least_direct_gap_with_spin_orbit_eV": 2.46, "dimensions_of_bonding": 3, "is_polar": false, "nearest_neighbours_Å": {"Er–S": 2.66, "Pb–S": 2.99}, "neighbours": {"Pb": "8 S at 2.99 to 3.56 Å", "Er1 and Er2": "6 S at 2.66 to 2.76 Å [ErS₆ octahedron, angles 85 to 103°]", "S1": "3 Er (1 at 2.68 and 2 at 2.70 Å) and 2 Pb at 3.23 Å", "S2 and S3": "3 Er at 2.71 to 2.76 Å and 2 Pb at 3.01 to 3.11 Å", "S4": "3 Er (2 at 2.66 and 1 at 2.71 Å) and 2 Pb at 2.99 and 3.56 Å"}, "shortest_distances_of_other_pairs_Å": {"Pb–Er": 3.81, "Pb–Pb": 3.94, "Er–Er": 3.94}, "lowest_mixture_of_other_formulas": [{"formula": "Er2S3", "space_group": "Ia-3", "share_of_atoms": 0.714, "formation_energy_eV_per_atom": -2.398, "structure_is_by_analogy": true}, {"formula": "PbS", "space_group": "Fm-3m", "share_of_atoms": 0.286, "formation_energy_eV_per_atom": -0.666, "structure_is_from": "the Materials Project"}], "energy_above_that_mixture_meV_per_atom": -5}, "measured": ["Measured on Er2PbS4 (orthorhombic, Cmc21): density 6.616 g/cm³ (X-ray density).", "Measured on Er2PbS4 (orthorhombic, Cmc21): density 6.616 g/cm³ (calculated from X-ray cell)."], "structure": {"cell": {"a": 11.982, "b": 3.939, "c": 14.298}, "sites": [["Pb", "4c", 0.2251, 0.25, 0.163], ["Er", "4c", 0.0607, 0.25, 0.3907], ["Er", "4c", 0.0835, 0.25, 0.8994], ["S", "4c", 0.0878, 0.25, 0.5766], ["S", "4c", 0.2942, 0.25, 0.8306], ["S", "4c", 0.3734, 0.25, 0.527], ["S", "4c", 0.4827, 0.25, 0.2876]], "relaxed_in": "r²SCAN", "before_relaxation": {"source": "a calculated one from the Materials Project", "space_group": "Pnma", "cell": {"a": 11.984, "b": 3.938, "c": 14.297}, "sites": [["Pb", "4c", 0.2236, 0.25, 0.164], ["Er", "4c", 0.0585, 0.25, 0.3905], ["Er", "4c", 0.0849, 0.25, 0.8998], ["S", "4c", 0.089, 0.25, 0.5758], ["S", "4c", 0.2958, 0.25, 0.831], ["S", "4c", 0.3743, 0.25, 0.5279], ["S", "4c", 0.4803, 0.25, 0.2876]]}}, "notes_on_the_results": {"notes": ["Through its 8 S, Pb shares faces with 2 Pb and 2 Er, edges with 5 Er, and corners with 2 Pb and 8 Er. Through its 6 S, Er1 shares faces with 2 Pb, edges with 4 Er, and corners with 6 Pb and 4 Er (Er–S–Er 118 to 132°). Through its 6 S, Er2 shares edges with 5 Pb and 4 Er, and corners with 2 Pb and 4 Er (Er–S–Er 118 to 132°).", "The formation energy is relative to fcc Pb, hcp Er (with weak ferromagnetic 5d moments in r²SCAN; another order or stacking of that metal may lie slightly lower) and orthorhombic S₈.", "The Er₂S₃ in the mixture lies 11 meV per atom below a measured form, which is in space group P2_1/m (COD 1526828).", "Another structure of this formula, one from the Materials Project in space group Cmc2_1, lies 3 meV per atom below the crystal, which counts as a tie, and has nearly the same volume.", "The relaxed crystal is itself among the listed phases, one from the Materials Project, and the Materials Project or the COD lists a sample in its space group.", "Formation energies here have false steps from one lanthanide to the next. The energy above the hull mostly cancels these steps. These calculations overstate the lanthanides' contraction. In our r²SCAN tests against measured cells, insulators' volumes were typically 2% too large with Pr or Nd and 1 to 2% too small with Dy to Tm, against 0.5% too large with Y, La or Lu.", "No moments survive from a start with parallel spins.", "The band gap is indirect, from Γ to a point near k = (0.06, 0.42, 0.44). The least direct gap lies at Γ. Here k is in the reciprocal axes of the conventional cell.", "The earlier builds can't add it with PAW files that hold 4f electrons in the core. The two runs' gaps are 2.22 eV with the coupling and 2.66 eV without it, and the gap that is given adds that change to the ground state's own."]}, "run_times": {"relaxation_and_ground_state": ["The learned potential PET-OMat, first guess at the structure, which DFT may not use (28 atoms): 8 s on 4 vCPUs (AMD EPYC).", "Our DFT code, r²SCAN single point (28 atoms, 20 k-points, spin-polarised): 68 s on 4 vCPUs (AMD EPYC).", "Our DFT code, r²SCAN relaxation, 3 runs (28 atoms): from 18 s (20 k-points, 5 steps) to 21 s (56 k-points, 2 steps) on 16 vCPUs (AMD EPYC), summing to 58 s.", "Our DFT code, r²SCAN single point with band energies, 2 runs (28 atoms, 12 k-points): 16 s (bands at 26 k-points) and 23 s (bands at 65 k-points) on 16 vCPUs (AMD EPYC).", "Our DFT code, r²SCAN single point with band energies (28 atoms, 12 k-points, bands at 12 k-points): 14 s on 16 vCPUs (Intel Xeon).", "Our DFT code, r²SCAN+SOC single point with band energies (28 atoms, 12 k-points, bands at 12 k-points, with a search for the band edges over many further k-points): 93 s on 16 vCPUs (Intel Xeon).", "Together these used 59 vCPU-minutes."]}}